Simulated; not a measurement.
{"step": "Rh(acac)3* → Rh(CH3C(O)CHC(CH2)O)(acac)2* + H*", "covered_by": "B*, 37 in the cell, or 23.5 a nm²", "abbreviations": {"acac": "acetylacetonate, C5H7O2"}, "face": "Rh(111)", "about": "Part of a network of reactions for the thermal atomic layer deposition of Rh on itself. The slab was cut from the crystal at rev-vdW-DF2's lattice (a = 3.811 Å), and is 6.6 Å thick, with its lowest 50% of atoms held. In rev-vdW-DF2's tests of this slab with Cl, CO and an adatom, a finer k-mesh than the energies' moved an energy of adsorption by up to 0.01 eV (0.6%), a wider cell (where the site was the same) by 0.04 eV (2.1%), and more held layers by 0.06 eV (3.0%), where the percentages are of those energies' mean size. The clean slab has no moment in rev-vdW-DF2, but r²SCAN+rVV10 has a magnetic state that is 3 meV an atom lower, which isn't used.", "method": "Plane-wave PAW DFT in our DFT code. rev-vdW-DF2 made the structures and vibrations, from starts that learned potentials proposed, and r²SCAN+rVV10, optB88-vdW and RPBE are single points on those structures. optB88-vdW is close kin to rev-vdW-DF2, so their agreement shows little. RPBE has no dispersion, so it binds large fragments too weakly, to the slab and to each other. A star marks what is adsorbed. Energies are electronic, with no zero-point energy unless they say so. PET-MAD ran with D3 dispersion. The slab is Rh100, with its lowest 50 atoms held, in a cell of 1.57 nm² by 30 Å, with a dipole correction. Its k-mesh is 2×2 shifted for structures and 3×3 for energies, which are extrapolated from a Gaussian smearing of 0.2 eV. Each energy had a search for lower electronic states. rev-vdW-DF2's also tested for a magnet, and the other methods have spin only where it found one. In a bond or a structure the slab's atoms are marked (s) and the layer's (l), and z is from the slab's highest atom under the layer alone. Atoms count as bonded within 1.22 times the sum of their covalent radii plus 0.1 Å, and hollows of different stacking aren't told apart. Wavenumbers are with the slab held still, so by the reduced mass the stretch of a bond to one of its atoms is too low, by up to about half where that atom is much the lighter. The layer is held still too, so the stretch of a heavy atom's bond to one of its light atoms can be several times too low. The layer serves as the surface. Its atoms stay near their places in the lowest arrangement found in which all touch the slab, and none of the slab's moves by over about 1.8 Å. Each energy is taken against that layer alone. Whatever the equation names is added to the whole layer. Whether such a layer would form, or last at a process's temperature, isn't tested here. Each reactant and product is at its lowest found, in a cell of its own with the whole layer. But Rh(acac)3* was sought by landing the free molecule, so a lower form may lie behind a barrier. A path may pass through such a form, and the values still count from the given one.", "the_layer_alone_in_rev-vdW-DF2": {"copies_by_their_bonds": {"B to 3 Rh": 19, "B to 2 Rh": 11, "B to 1 Rh": 7}, "contacts_of_bonding_length_between_copies": {"B–B": 61}}, "search": "The learned potential PET-MAD began 18 scans and 40 guesses with the bonds half made, and refined the lowest. DFT tried 3 of its lowest paths, and a lower one may exist. Moves between sites are taken to be faster than the step.", "known_errors": ["Against 15 barriers of small molecules on Ru, Rh, Ir and NiAl, derived from measurements (three are those of functionals that match molecular beams, one of them RPBE), the mean absolute error was 0.41 eV (46% of the mean size) in rev-vdW-DF2, 0.50 (55%) in r²SCAN+rVV10, 0.35 (39%) in optB88-vdW and 0.16 (18%) in RPBE. On average rev-vdW-DF2 put the 7 from the gas 0.56 eV (77%) too low, the 5 splittings on the surface 0.29 eV (31%) too low and the 3 recombinations 0.28 eV (22%) too high. In rev-vdW-DF2, 29 differences between them of over 0.2 eV (0.87 on average) were 58% off, and 86% had the right sign. So rev-vdW-DF2 missed our pass mark (0.2 eV and 25%, with differences under 50% off and 85% right in sign). RPBE met it. Trends between faces are barely tested. No measured case had a halogen, a precursor or a large ligand, or was on Mo or a silicide.", "In all 26 whole reactions that were checked against tabulated enthalpies (of metal halides, carbonyls and RuO₄), all four methods put the way from the gaseous precursor to the film too far uphill, by a mean 1.6 to 1.9 eV a molecule (47% to 57% of the mean size). Their spread doesn't show this error, and how it's shared among the steps is unknown.", "That check is of clean faces. Among spectators only two values were checked, water's binding among O on Ru and CO's barrier to burning among O on Rh (with 0.44 of a layer, against the measured 0.5), and the mean absolute error was 0.18 eV (20% of the mean size) in rev-vdW-DF2, 0.33 (37%) in r²SCAN+rVV10, 0.18 (21%) in optB88-vdW and 0.27 (30%) in RPBE. These are too few for a pass.", "A lower arrangement may exist. A fragment that is no step's reactant has seldom had such a start.", "Of 161 random states and tops on covered faces, a search twice as long from another seed found one lower by over 0.1 eV for 29 (18%), by 1.12 eV at most, and only a higher one for 25. It found one for 1 of the 2 that had none.", "In 14 random cases with no spin in the narrower cells, VASP's r²SCAN+rVV10 gave the saddles' heights over their two ends within 0.008 eV of this program's on average (1.0% of their mean size), and 0.04 eV at worst."], "outcome": "The top is a saddle that was converged on DFT's forces, with a negative curvature along its mode. DFT relaxations from its two sides gave the structures before and after it. Those could stop at 0.05 eV/Å, so either may be a shelf and no true minimum.", "top_above_the_reactants_eV": {"covered": {"rev-vdW-DF2": 0.92, "r²SCAN+rVV10": 0.99, "optB88-vdW": 0.91, "RPBE": 1.35, "range": "0.44 eV, 42% of their mean size (0.08 eV without RPBE)"}, "clean": {"rev-vdW-DF2": 0.39, "r²SCAN+rVV10": 0.33, "optB88-vdW": 0.5, "RPBE": 0.5}}, "top_above_the_free_molecule_eV": {"covered": {"rev-vdW-DF2": -0.66, "r²SCAN+rVV10": -0.74, "optB88-vdW": -0.84, "RPBE": 1.61, "range": "2.45 eV, 255% of their mean size (0.18 eV without RPBE)", "signs": "differ, but only by RPBE's"}, "clean": {"rev-vdW-DF2": -2.05, "r²SCAN+rVV10": -2.94, "optB88-vdW": -2.02, "RPBE": 2.06}}, "top_above_the_products_eV": {"covered": {"rev-vdW-DF2": 4.08, "r²SCAN+rVV10": 4.17, "optB88-vdW": 3.86, "RPBE": 2.93, "range": "1.24 eV, 33% of their mean size (0.31 eV without RPBE)"}, "clean": {"rev-vdW-DF2": 1.59, "r²SCAN+rVV10": 1.88, "optB88-vdW": 1.55, "RPBE": 0.27}}, "reaction_energy_eV": {"covered": {"rev-vdW-DF2": -3.16, "r²SCAN+rVV10": -3.19, "optB88-vdW": -2.96, "RPBE": -1.57, "range": "1.62 eV, 60% of their mean size (0.23 eV without RPBE)", "signs": "agree"}, "clean": {"rev-vdW-DF2": -1.2, "r²SCAN+rVV10": -1.55, "optB88-vdW": -1.04, "RPBE": 0.23}}, "rise_of_the_top_from_the_clean_face_eV": {"rev-vdW-DF2": 1.39, "r²SCAN+rVV10": 2.2, "optB88-vdW": 1.17, "RPBE": -0.45, "range": "2.65 eV, 203% of their mean size (1.03 eV without RPBE)", "signs": "differ, but only by RPBE's"}, "rates": {"about": "By transition-state theory, at kT/h over the highest in free energy of the top and the two sides, with no tunnelling, diffusion or count of equivalent paths. Where two fragments meet, a constant is per site, and is to be multiplied by both coverages. The adsorbate's atoms vibrate harmonically on a rigid slab, with imaginary modes and those under 50 cm⁻¹ raised to that, which understates the entropy of what is loosely bound. They leave out the layer's own vibrations and the entropy of its arrangements.", "°C": [200, 300, 400], "forward": {"rev-vdW-DF2_zero_point_change_to_the_top_eV": -0.18, "rev-vdW-DF2_prefactor_over_the_top_at_300_°C_per_s": "1.8e+12", "log10_rate_constant_per_s": {"rev-vdW-DF2": [4.3, 5.7, 6.7], "r²SCAN+rVV10": [3.6, 5.1, 6.2], "optB88-vdW": [4.5, 5.9, 6.9], "RPBE": [-0.3, 1.9, 3.5], "range": [4.8, 4.0, 3.4], "range_without_RPBE": [0.9, 0.8, 0.7]}}, "backward": {"rev-vdW-DF2_zero_point_change_to_the_top_eV": -0.14, "rev-vdW-DF2_prefactor_over_the_top_at_300_°C_per_s": "9.6e+14", "log10_rate_constant_per_s": {"rev-vdW-DF2": [-27.2, -19.7, -14.4], "r²SCAN+rVV10": [-28.1, -20.5, -15.1], "optB88-vdW": [-24.8, -17.8, -12.8], "RPBE": [-14.9, -9.5, -5.8], "range": [13.2, 11.0, 9.3], "range_without_RPBE": [3.3, 2.7, 2.3]}}, "from_the_gas": {"about": "Of an ideal gas that is trapped at every collision, and then either leaves or takes this step, on 15 sites a nm².", "collisions_per_site_and_s_at_10_Pa": [4000.0, 3700.0, 3400.0], "log10_chance_per_collision": {"rev-vdW-DF2": [-0.4, -1.5, -2.4], "r²SCAN+rVV10": [-0.1, -0.9, -1.8], "optB88-vdW": [0.0, -0.2, -1.0], "RPBE": [-24.3, -21.4, -19.3], "range": [24.3, 21.2, 18.3], "range_without_RPBE": [0.4, 1.3, 1.4]}}}, "in_rev-vdW-DF2": {"apart": {"Rh(acac)3*": "C to 1 B", "Rh(CH3C(O)CHC(CH2)O)(acac)2*": "Rh to 3 B; C to 1 B (×3); O to 1 B (×2)", "H*": "H to 1 B"}, "along_the_path": {"before": {"eV_against_the_top_on_the_structures_mesh": -0.7, "parting_C30–H32_Å": 1.1, "bonded": "O to 1 B"}, "top": {"eV_against_the_top_on_the_structures_mesh": 0.0, "parting_C30–H32_Å": 1.64, "bonded": "H to 1 B; O to 1 B"}, "after": {"eV_against_the_top_on_the_structures_mesh": -0.17, "parting_C30–H32_Å": 2.32, "bonded": "H to 2 B; O to 1 B"}}, "at_the_top": {"bonds_to_the_slab_Å": {"H32–B(l)": [1.36], "O35–B(l)": [1.47]}, "own_bonds_Å": {"C2–C6": 1.51, "Rh1–O7": 2.01, "C6–O7": 1.28, "C6–C8": 1.41, "C8–C10": 1.4, "C10–C11": 1.51, "Rh1–O15": 1.98, "C10–O15": 1.28, "C16–C20": 1.5, "Rh1–O21": 2.0, "C20–O21": 1.29, "C20–C22": 1.4, "C22–C24": 1.41, "C24–C25": 1.5, "Rh1–O29": 2.0, "C24–O29": 1.28, "C30–C34": 1.38, "Rh1–O35": 2.1, "C34–O35": 1.42, "C34–C36": 1.41, "C36–C38": 1.4, "C38–C39": 1.5, "Rh1–O43": 2.02, "C38–O43": 1.29}, "bader_charge_e": -0.55, "bader_charges_e": {"Rh1": 1.41, "C2": 0.02, "C6": 0.76, "O7": -1.05, "C8": -0.05, "C10": 0.73, "C11": 0.03, "O15": -1.02, "C16": 0.02, "C20": 0.73, "O21": -1.05, "C22": -0.05, "C24": 0.75, "C25": 0.01, "O29": -1.04, "C30": -0.07, "C34": 0.43, "O35": -1.24, "C36": -0.04, "C38": 0.73, "C39": 0.02, "O43": -1.04}, "work_function_eV": {"the_layer_alone": 5.3, "with_it": 4.07}, "wavenumbers_cm-1": "719i 14i 29 31 42 52 58 68 73 75 81 82 100 107 111 123 145 167 174 177 192 205 210 215 226 232 238 259 267 268 277 312 320 339 345 399 428 434 449 461 463 538 541 543 557 602 620 631 649 650 654 672 683 689 732 753 767 768 801 866 909 923 928 941 943 966 992 994 1004 1007 1008 1012 1013 1015 1018 1020 1024 1159 1188 1192 1243 1254 1258 1288 1332 1344 1345 1346 1348 1366 1386 1402 1402 1407 1411 1412 1418 1421 1422 1427 1441 1446 1459 1469 1504 1511 1523 1544 1565 2935 2939 2945 2955 2958 2987 2994 3002 3012 3014 3040 3041 3047 3049 3054 3055 3078 3109 3114 3135", "structure_Å": "Rh1 0.00 0.00 5.43; C2 -2.91 -0.63 8.48; H3 -3.25 -1.64 8.18; H4 -2.85 -0.58 9.58; H5 -3.66 0.09 8.12; C6 -1.59 -0.34 7.83; O7 -1.61 -0.41 6.55; C8 -0.47 -0.03 8.62; H9 -0.62 -0.02 9.70; C10 0.82 0.27 8.17; C11 1.92 0.56 9.17; H12 2.36 1.54 8.95; H13 1.55 0.54 10.20; H14 2.72 -0.19 9.06; O15 1.22 0.32 6.95; C16 -0.39 4.24 5.30; H17 -0.80 4.37 6.31; H18 -1.22 4.33 4.59; H19 0.34 5.03 5.09; C20 0.21 2.87 5.17; O21 -0.58 1.91 5.51; C22 1.53 2.72 4.72; H23 2.11 3.64 4.58; C24 2.18 1.52 4.38; C25 3.64 1.54 4.02; H26 4.04 2.56 3.94; H27 3.81 1.00 3.08; H28 4.19 0.99 4.80; O29 1.65 0.35 4.35; C30 -3.47 -1.32 4.03; H31 -4.09 -2.07 4.53; H32 -4.18 -1.75 2.62; H33 -3.85 -0.30 3.99; C34 -2.10 -1.51 4.08; O35 -1.28 -0.39 3.82; C36 -1.45 -2.73 4.37; H37 -2.06 -3.63 4.26; C38 -0.17 -2.88 4.93; C39 0.40 -4.26 5.11; H40 1.38 -4.32 4.61; H41 -0.26 -5.04 4.70; H42 0.58 -4.45 6.18; O43 0.57 -1.94 5.40; B(l) -4.38 -2.55 1.54; B(l) -0.99 -0.12 2.40"}}, "notes": ["Rh(acac)3* is taken as it lands from the gas, with no full bond from its Rh to the slab. A form with one may be much lower, and may be the one in which it lands on another face.", "Some of the clean face's values are from a cell of another width.", "In RPBE the reactant lies above the free molecule at this structure, so barriers and rates from that state mean little there."], "doubts": ["Some of these results are doubtful; see the notes after them."], "notes_on_the_results": {"doubts": ["Rh(acac)3* moves an atom of the slab or the layer by 0.85 Å, so it doesn't simply lie on the face as that was cut.", "Rh(CH3C(O)CHC(CH2)O)(acac)2* moves an atom of the slab or the layer by 1.22 Å, so it doesn't simply lie on the face as that was cut.", "The top moves an atom of the slab or the layer by 0.81 Å, so it doesn't simply lie on the face as that was cut."]}, "run_times": ["a search for a fragment's layers with the learned potential PET-MAD (137 atoms): 9,647 s on 16 vCPUs (Intel Xeon).", "anneals by molecular dynamics, and relaxations with a learned potential, and not DFT (137 atoms): 132 s on one shared H100.", "relaxations with a learned potential, and not DFT (137 atoms): 2 s on one shared H100.", "rev-vdW-DF2 relaxation of a slab in our DFT code, 5 runs (137 atoms): 223 to 568 s each on 16 vCPUs (AMD EPYC, Intel Xeon).", "rev-vdW-DF2 single point on a slab in our DFT code, with a search for lower electronic states, 2 runs (137 atoms): 84 to 3,332 s each on 16 vCPUs (AMD EPYC, Intel Xeon).", "a search for a fragment's poses with the learned potential PET-MAD (180 atoms): 2,679 s on 16 vCPUs (AMD EPYC).", "a search for a step's saddles with the learned potential PET-MAD (180 atoms): 2,874 s on 16 vCPUs (AMD EPYC).", "rev-vdW-DF2 search for a saddle and its ends in our DFT code, with the learned potential PET-MAD choosing the steps (180 atoms): 8,556 s on 16 vCPUs (Intel Xeon).", "a run of our DFT code that needed more memory, 2 runs (137 to 180 atoms): 315 to 416 s each on 16 vCPUs (AMD EPYC).", "rev-vdW-DF2 single point on a slab in our DFT code, with a search for lower electronic states, 2 runs (137 to 180 atoms): 531 to 868 s each on 32 vCPUs (AMD EPYC).", "r²SCAN+rVV10 single point on a slab in our DFT code, with a search for lower electronic states, 2 runs (137 to 180 atoms): 478 to 545 s each on 16 vCPUs (AMD EPYC).", "optB88-vdW single point on a slab in our DFT code, with a search for lower electronic states, 2 runs (137 to 180 atoms): 201 to 217 s each on 16 vCPUs (AMD EPYC).", "RPBE single point on a slab in our DFT code, with a search for lower electronic states, 2 runs (137 to 180 atoms): 216 to 474 s each on 16 vCPUs (AMD EPYC, Intel Xeon).", "rev-vdW-DF2 force constants of an adsorbate by finite differences in our DFT code, 8 runs (180 atoms): 1,837 to 5,902 s each on 16 vCPUs (AMD EPYC, Intel Xeon)."]}